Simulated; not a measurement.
{"formula": "Ba3Ho2P4S16", "space_group": "Pbcn", "property": "the gap and the moments in a hybrid functional", "method": {"name": "a hybrid functional, starting from the crystal as relaxed in r²SCAN", "program": "dft", "settings": {"hybrid": "PBE0"}, "run_in": "PBE0", "as_run": ["The DFT code calculated the crystal as relaxed in r²SCAN, with no atom moved, in PBE0, which has 25% exact exchange at every range, with the rest of exchange and correlation from PBE."], "in_general": "Bands and any moments are made self-consistent in the hybrid from the ground state's magnetic order, with atoms held and without spin–orbit coupling. The less a crystal screens, the more exact exchange it needs. In our tests against 125 nonmagnetic solids' measured gaps, HSE06 was mostly nearer where PBE0 gave under 5 eV, which averaged 0.5 too wide. PBE0 was nearer above. Beyond 6.5 eV both fell short. The DFT code gives the levels and the moments, and our own scripts find the band edges among them.", "caveats": ["The 4f electrons of Ho are held in the core, so these bands lack their levels, some of which may really lie inside a gap.", "Our PAW files hold the 4f electrons of Ho in the core, as those of a trivalent ion, so its 4f moments and levels are left out unless a method treats that shell by name."]}, "notes": ["The DFT code calculated the crystal as relaxed in r²SCAN, with no atom moved, in PBE0, which has 25% exact exchange at every range, with the rest of exchange and correlation from PBE.", "The 4f electrons of Ho are held in the core, so these bands lack their levels, some of which may really lie inside a gap."], "values": {"band_gap_by_PBE0_in_eV": 4.13}, "structure": {"cell": {"a": 19.261, "b": 10.336, "c": 12.676}, "sites": [["Ba", "4c", 0, 0.1171, 0.25], ["Ba", "8d", 0.227, 0.2104, 0.6085], ["Ho", "8d", 0.0732, 0.3721, 0.8874], ["P", "8d", 0.1023, 0.4952, 0.1399], ["P", "8d", 0.131, 0.0638, 0.9514], ["S", "8d", 0.0163, 0.388, 0.0988], ["S", "8d", 0.0321, 0.1209, 0.915], ["S", "8d", 0.0683, 0.3207, 0.6701], ["S", "8d", 0.1471, 0.0705, 0.1123], ["S", "8d", 0.15, 0.1142, 0.3939], ["S", "8d", 0.1515, 0.434, 0.2697], ["S", "8d", 0.1669, 0.4951, 0.514], ["S", "8d", 0.1912, 0.2097, 0.8857]], "relaxed_in": "r²SCAN", "starting_structure": "a measured one from the Crystallography Open Database"}, "notes_on_the_results": {"notes": ["Band gap (PBE0): 4.13 eV, indirect, from Γ to a point near k = (0.02, 0.27, 0.26). At their nearest, the two edges' k-points lie 0.21 Å⁻¹ apart. The least direct gap is 4.15 eV, at a point near k = (0, 0, 0.17). r²SCAN's own gap is 2.74 eV, and its least direct gap is 2.76 eV. Here k is in the reciprocal axes of the conventional cell."]}, "run_times": {"this_calculation": ["PBE0 single point with band energies (100 atoms, 2 k-points, bands at 2 k-points): 63 min on 32 vCPUs (AMD EPYC)."]}}